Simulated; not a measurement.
{"formula": "NaCaB5O6(OH)6·5H2O", "space_group": "P-1", "property": "relaxed structure and ground state", "method": {"name": "HSEsol", "program": "dft", "in_general": "The crystal is relaxed with density functional theory in a plane-wave PAW code, using HSEsol, a hybrid of PBEsol with a quarter of exact exchange at short range, with spin. DFT starts from a learned potential's guess (PET-MAD or PET-OMat) where that lies near the starting structure, and from the starting structure too where the guess goes far. A few collinear magnetic orders are tried wherever a moment survives, and the relaxation keeps the starting symmetry unless such an order lowers it. All this is at 0 K, for perfectly ordered crystals, without zero-point energy, spin–orbit coupling, a Hubbard U or long-range dispersion forces. Here r²SCAN relaxes each crystal first and searches its magnetic orders. HSEsol then relaxes it again on a coarser k-mesh, and its energy is corrected to the usual mesh by the change that r²SCAN shows between the two. In HSE06, where we tested it, that leaves an error of about 2 meV per atom in an insulator, and up to 20 in a metal. Where both functionals give a crystal no moments and a gap of over 0.15 eV, and r²SCAN shows that the coarser mesh displaces its structure, that is corrected in the same way.", "caveats": ["HSEsol keeps HSE06's screening length, which HSE06's authors chose partly by its agreement with 13 solids' measured band gaps, and this crystal may have been among them."]}, "values": {"volume_Å3_per_atom": 8.16, "density_g_per_cm3": 2.06, "formation_energy_eV_per_atom": -1.771, "band_gap_eV": 7.08, "least_direct_gap_eV": 7.14, "magnetic_order": "none"}, "structure": {"cell": {"a": 6.549, "b": 8.65, "c": 12.648, "alpha": 104.95, "beta": 90.53, "gamma": 108.64}, "sites": [["Na", "2i", 0.2458, 0.4705, 0.0005], ["Ca", "2i", 0.3003, 0.1421, 0.5251], ["H", "2i", 0.0278, 0.7848, 0.5544], ["H", "2i", 0.0957, 0.5842, 0.8405], ["H", "2i", 0.0693, 0.0814, 0.7076], ["H", "2i", 0.1012, 0.0933, 0.9197], ["H", "2i", 0.1256, 0.1469, 0.1064], ["H", "2i", 0.1184, 0.4026, 0.3281], ["H", "2i", 0.1325, 0.8214, 0.819], ["H", "2i", 0.1767, 0.4301, 0.6301], ["H", "2i", 0.3021, 0.0737, 0.7288], ["H", "2i", 0.3425, 0.1879, 0.9728], ["H", "2i", 0.2894, 0.5836, 0.4914], ["H", "2i", 0.3228, 0.798, 0.0915], ["H", "2i", 0.3288, 0.792, 0.9634], ["H", "2i", 0.4247, 0.5341, 0.6449], ["H", "2i", 0.3925, 0.358, 0.801], ["H", "2i", 0.4943, 0.4463, 0.1815], ["B", "2i", 0.1022, 0.6481, 0.2282], ["B", "2i", 0.2197, 0.7642, 0.4282], ["B", "2i", 0.2072, 0.1886, 0.2739], ["B", "2i", 0.3302, 0.9477, 0.2984], ["B", "2i", 0.43, 0.8232, 0.7709], ["O", "2i", 0.003, 0.4842, 0.8617], ["O", "2i", 0.0589, 0.1156, 0.1708], ["O", "2i", 0.0731, 0.8392, 0.4952], ["O", "2i", 0.0916, 0.6256, 0.3311], ["O", "2i", 0.1409, 0.312, 0.3529], ["O", "2i", 0.191, 0.1841, 0.9816], ["O", "2i", 0.2116, 0.7972, 0.2085], ["O", "2i", 0.2035, 0.0598, 0.3282], ["O", "2i", 0.2243, 0.1462, 0.711], ["O", "2i", 0.245, 0.7626, 0.8192], ["O", "2i", 0.3137, 0.4345, 0.5988], ["O", "2i", 0.3424, 0.7018, 0.4926], ["O", "2i", 0.3784, 0.8983, 0.3939], ["O", "2i", 0.3926, 0.7676, 0.024], ["O", "2i", 0.4294, 0.2658, 0.2427], ["O", "2i", 0.4672, 0.969, 0.7426], ["O", "2i", 0.4803, 0.463, 0.8544]], "relaxed_in": "HSEsol", "starting_structure": "a measured one from the Crystallography Open Database", "before_relaxation": {"space_group": "P-1", "cell": {"a": 6.678, "b": 8.816, "c": 12.87, "alpha": 104.98, "beta": 90.36, "gamma": 109.05}, "sites": [["Na", "2i", 0.2438, 0.4774, 0.0015], ["Ca", "2i", 0.3042, 0.1422, 0.5256], ["H", "2i", 0.025, 0.807, 0.545], ["H", "2i", 0.078, 0.555, 0.842], ["H", "2i", 0.088, 0.092, 0.718], ["H", "2i", 0.113, 0.12, 0.931], ["H", "2i", 0.122, 0.134, 0.127], ["H", "2i", 0.128, 0.379, 0.331], ["H", "2i", 0.147, 0.811, 0.813], ["H", "2i", 0.229, 0.439, 0.627], ["H", "2i", 0.285, 0.086, 0.73], ["H", "2i", 0.294, 0.192, 0.973], ["H", "2i", 0.302, 0.603, 0.478], ["H", "2i", 0.336, 0.798, 0.078], ["H", "2i", 0.338, 0.809, 0.979], ["H", "2i", 0.418, 0.513, 0.634], ["H", "2i", 0.421, 0.392, 0.816], ["H", "2i", 0.487, 0.445, 0.165], ["B", "2i", 0.1005, 0.6536, 0.23], ["B", "2i", 0.2166, 0.7656, 0.4263], ["B", "2i", 0.2179, 0.1891, 0.276], ["B", "2i", 0.3315, 0.9494, 0.2998], ["B", "2i", 0.4276, 0.8263, 0.7697], ["O", "2i", 0.0025, 0.4776, 0.8597], ["O", "2i", 0.0631, 0.1132, 0.1772], ["O", "2i", 0.0735, 0.842, 0.4932], ["O", "2i", 0.0888, 0.6299, 0.3308], ["O", "2i", 0.1639, 0.3183, 0.3531], ["O", "2i", 0.185, 0.1925, 0.9794], ["O", "2i", 0.2071, 0.8015, 0.211], ["O", "2i", 0.216, 0.065, 0.3323], ["O", "2i", 0.224, 0.1462, 0.7106], ["O", "2i", 0.2405, 0.7617, 0.813], ["O", "2i", 0.3302, 0.4293, 0.6021], ["O", "2i", 0.3317, 0.7008, 0.4915], ["O", "2i", 0.3792, 0.8976, 0.3934], ["O", "2i", 0.3893, 0.7748, 0.0235], ["O", "2i", 0.4333, 0.2591, 0.2398], ["O", "2i", 0.4664, 0.9711, 0.7424], ["O", "2i", 0.487, 0.4707, 0.8586]]}}, "measured": ["Measured at an unlisted temperature: a = 6.678 Å, b = 8.816 Å, c = 12.870 Å, α = 104.98°, β = 90.36° and γ = 109.05° (Ghose et al., American Mineralogist 63, 160, 1978; COD 9000600). The relaxed volume is 5.2% smaller. In the measured cell, the relaxed fractional coordinates put every atom but H within 0.15 Å of its measured place, and every H within 0.34 Å. A measured place of H is often rough, above all where it was found with X-rays, which hardly see H and put it too near the atom that it is bonded to."], "notes_on_the_results": {"notes": ["Relaxed NaCaB₅O₆(OH)₆·5H₂O: space group P-1, 80 atoms in the primitive cell, 8.16 Å³ per atom, 2.06 g/cm³", "Neighbours: Na has 6 O at 2.33 to 2.44 Å [NaO₆ octahedron, angles 82 to 107°]. Ca has 8 O at 2.34 to 2.52 Å [1 more O at 3.25 Å]. H1, H3, H4, H6, H8, H13, H14, H15 and H16 have 1 O at 0.97 to 0.98 Å, and face 1 O at 1.78 to 1.98 Å (O–H···O 156 to 176°). H2, H5, H7, H9, H10 and H12 have 1 O at 0.99 to 1.02 Å, and face 1 O at 1.51 to 1.72 Å (O–H···O 164 to 173°). H11 has 1 O at 0.97 Å, and faces 1 O at 2.14 Å (O–H···O 137°). B1 and B5 have 3 O at 1.35 to 1.37 Å. B2, B3 and B4 have 4 O at 1.44 to 1.50 Å. O1 has 1 H at 0.99 Å, 1 B at 1.37 Å and 2 Na at 2.41 and 2.44 Å. O2, O5 and O10 have 1 H at 0.97 to 1.02 Å and 1 B at 1.37 to 1.48 Å. O3 has 1 H at 0.98 Å, 1 B at 1.48 Å and 2 Ca at 2.49 and 2.52 Å. O4, O7, O15 and O16 have 2 B at 1.35 to 1.50 Å (120 to 123° apart). O6 and O14 have 2 H at 0.97 to 0.99 Å (107 to 111° apart) and 1 Na at 2.33 to 2.37 Å. O8 has 2 B at 1.45 Å (123° apart) and 1 Ca at 2.42 Å. O9 and O11 have 2 H at 0.97 to 0.99 Å (105 to 107° apart) and 1 Ca at 2.40 to 2.43 Å. O12 has 1 H at 0.97 Å, 1 B at 1.45 Å and 1 Ca at 2.34 Å. O13 has 2 B at 1.44 and 1.45 Å (121° apart) and 2 Ca at 2.49 and 2.52 Å. O17 has 2 H at 0.98 Å (107° apart) and 2 Na at 2.38 and 2.41 Å (Na–O–Na 84°). The shortest Na–Na distance is 3.20 Å and Ca–Ca 3.86 Å.", "The strongest bonds, judged by their lengths, form layers, and the shortest contact between those is H–O at 1.63 Å. Between atoms other than H it is O–O at 2.62 Å.", "DFT ends in this structure both from the starting structure and from a learned potential's guess. Those two relaxations were in r²SCAN, from whose result HSEsol went on.", "Formation energy: −1.771 eV per atom, from bcc Na (space group Im-3m), fcc Ca (space group Fm-3m), H₂ molecules, α-rhombohedral B (space group R-3m) and O₂ molecules.", "Magnetism: no moments.", "r²SCAN had relaxed the crystal to 8.38 Å³ per atom.", "Band gap (HSEsol): 7.08 eV, indirect, from the zone-boundary point k = (0, 0.5, −0.5) to Γ. The least direct gap is 7.14 eV, at Γ. On this structure r²SCAN's gap is 5.92 eV, and its least direct gap is 5.98 eV. Here k is in the reciprocal axes of the conventional cell."]}, "run_times": {"this_calculation": ["The learned potential PET-MAD, first guess at the structure, which DFT may not use (80 atoms): 41 s on 4 vCPUs (AMD EPYC).", "r²SCAN single point, 4 runs (80 atoms): from 7 s (6 k-points) to 45 s (64 k-points) on 16 vCPUs, summing to 90 s.", "r²SCAN relaxation, 3 runs (80 atoms): from 22 s (18 k-points, 8 steps) to 29 s (12 k-points, 9 steps) on 16 vCPUs, summing to 76 s.", "HSEsol relaxation (80 atoms, 6 k-points, 15 steps): 28 min on 16 vCPUs (AMD EPYC).", "r²SCAN single point with band energies, 2 runs (80 atoms, 18 k-points): 33 s (bands at 37 k-points) and 56 s (bands at 93 k-points) on 16 vCPUs (Intel Xeon).", "HSEsol single point with band energies (80 atoms, 8 k-points, bands at 1 k-point): 2.9 min on 32 vCPUs (Intel Xeon).", "Together these used 10 vCPU-hours."]}}